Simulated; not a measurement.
{"formula": "Ge", "space_group": "Fd-3m", "property": "point defect", "of": {"defect": "C on Ge's site"}, "method": {"name": "HSE06 supercell at one k-point, with the atoms relaxed from where r²SCAN left them after a search in PBEsol, and corrected for its size, with r²SCAN's changes of energy in a larger supercell of 128 atoms", "program": "VASP 6.6.1, with our DFT code for the band gap and the permittivities, and pydefect 0.10.1 for the correction", "known_error": "This sort of defect wasn't checked systematically, but donors' levels deeper than 0.1 eV were 0.3 eV from measured ones on average, and anion vacancies' 0.5 eV; those tests had no larger supercell and no relaxation in the hybrid. This method failed a later check on impurities in Ge, which was that check's only host with a gap under 1 eV. It missed 9 of 19 measured levels, and we allowed at most a fifth. With each missed one put at a band edge, it was off by 31% of the gap on average, and a guess of mid-gap by 24%. That leaves out 11 more, which it hadn't settled or hadn't been run for."}, "notes": ["Only the nearest neighbours are listed, so longer bonds may be left out."], "caution": "Some of these results are doubtful; see the notes after them.", "structure": {"origin_choice": 2, "cell": {"a": 5.673}, "sites": [["Ge", "8a", 0.125, 0.125, 0.125]], "relaxed_in": "r²SCAN", "starting_structure": "a measured one from the Crystallography Open Database"}, "values": {"host_band_gap_eV": 0.77, "stable_charges": [0], "transition_levels": []}, "ground_state": {"method": "r²SCAN", "program": "our DFT code", "energy_above_hull_meV_per_atom": 0, "magnetic_order": "none"}, "notes_on_the_results": {"notes": ["Charges from +2 to −2 were calculated, in a supercell of 54 atoms whose images lie 12.0 Å apart. There, at one mean-value k-point, away from Γ, VASP relaxed 15 defect structures with PBEsol, and then, with r²SCAN, the best at each charge that the defect held. A relaxation stops, often at its first step in the second functional, once it is predicted to gain under 4 meV more in the first or 8 meV in the second, and that gain is counted. One that runs out of steps may have up to 50 meV left. The size correction (after Kumagai and Oba) uses a static permittivity of 17.5. Across a direct gap of only 0.37 eV that permittivity may be too large, and so the correction too small.", "VASP then relaxed the perfect cell and three of the defect's structures in HSE06, on the same lattice. The perfect cell's atoms hardly moved. The valence-band top is the perfect cell's highest level, moved by r²SCAN's step from its k-point to the true top, and the gap of 0.8 eV is HSE06's by our DFT code.", "With r²SCAN, VASP also relaxed the states that are stable or nearly so in a larger supercell, of 128 atoms whose images lie 16.0 Å apart, and corrected them likewise. That changed their energies by −0.18 eV at 0 and −0.12 eV at −1. HSE06 wasn't run in that cell, and its energies at those charges are given the same changes.", "The defect is neutral at every Fermi level, with no level found in the gap. No positive state was found to be stable in the gap. No negative state was found to be stable in the gap (though the crossing (0/−1) lies only 0.27 eV inside the conduction band).", "Counting from the valence-band top, the study from r²SCAN's energies, in the same gap, has no level in the gap.", "At a charge of 0, it has 4 Ge at 2.12 to 2.15 Å, where Ge had 4 Ge at 2.46 Å.", "The defect's own relaxation in HSE06 gained 0.00 eV at 0, 0.00 eV at −1 and 0.01 eV at −2.", "The remaining notes are on the crystal's structure and ground state.", "In r²SCAN, a gap as narrow as this crystal's is often half the real one, or less."]}, "run_times": {"this_property": ["Our DFT code, r²SCAN single point (2 atoms, 6×6×6 k-mesh): 4 s on 4 vCPUs (Intel Xeon).", "Our DFT code, HSE06 single point with band energies (2 atoms, 7×7×7 k-mesh, bands at 3 k-points): 10 s on 16 vCPUs (AMD EPYC).", "Our DFT code, r²SCAN single point with band energies (2 atoms, 7×7×7 k-mesh, bands at 4 k-points): 5 s on 4 vCPUs (Intel Xeon).", "Our DFT code, r²SCAN DFPT Γ-point phonons, permittivity and Born charges with their ground state (2 atoms, 9×9×9 k-mesh, 9×9×9 k-mesh for the density and further k-points of its own for the field's response): 20 s on 4 vCPUs (Intel Xeon).", "pydefect, finite-size charge corrections, 19 runs: 2 s each on 4 vCPUs (AMD EPYC), summing to 38 s.", "Its runs, timed or not, include those on the perfect crystal, and the semilocal search for the defect's structures."]}}